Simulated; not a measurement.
{"what": "the O 1s and Si 2p XPS lines at a defect", "defect": "a dangling bond on Si, backed by three O", "passivant": "OH", "place": "3.1 Å into the amorphous SiO₂ from interface 1, Si(001) under SiO₂", "stack": "SiO₂ on Si(001)", "series": ["XPS lines: one dangling bond's passivants (at H139, a dangling bond on Si, backed by three O) in a stack of SiO₂ on Si(001), by the passivant", "XPS lines: OH on the dangling bonds in a stack of SiO₂ on Si(001)"], "model": "The clean cell has 258 atoms and is 12.2 × 12.2 Å in the plane. It repeats 18 Å of Si and 12 Å of amorphous SiO₂, with no vacuum. In the plane the Si has r²SCAN's lattice constant (a = 5.444 Å). The film is one small, fully bonded network of about 2.3 g/cm³, which stands in for the glass. The channel's atoms with one, two and three bonds to O number 2, 6 and 2 at interface 1, and 4, 5 and 2 at interface 2. The cell is one of 48 networks that were annealed by switching bonds under a model of springs, with six H atoms on chosen sorts of site. The learned potential PET-MAD relaxed the lowest, and r²SCAN chose among eight for a low energy, a clean gap, a small field in the channel and a usual density. The cell was aged until 47 anneals and pushes with PET-MAD proposed nothing that r²SCAN put 0.01 eV lower. r²SCAN then relaxed its atoms and its period. A real interface has many local structures, and this is only one.", "method": "XPS binding energies by ΔSCF in VASP 6.6.1, with plane waves to 420 eV and PAW potentials, in the screened hybrid HSE06, the meta-GGA r²SCAN and the GGA PBEsol, each self-consistent. A binding energy is the total energy with one core electron taken from one atom, less the ground state's, with the atoms held. The valence electrons relax about the hole. The hole is spherical and has no spin, and the other core electrons are frozen, so there are no multiplets, spin–orbit splittings, satellites or widths. The structures were relaxed beforehand in our DFT code's HSE06. The runs have the one k-point (¼, ¼, ¼). The electron leaves the cell, and the hole's periodic images are removed by this study's own solution of Komsa and Pasquarello's model, with the layers' calculated optical permittivities. That leaves a lone hole at its nearest interface, with the thick layer on each side going on for ever, and with any layer of under 8.5 Å between them as it is. No layer has free carriers. The defect has the lowest form that a search found near its site, from starts that were built by rule or proposed by learned potentials. It's named as it was built, and its bonds show what it became. Only a few of the added and near atoms have a hole. Most near ones were picked for a bond to an added atom or for the largest change of their potential in our DFT code, so they aren't typical. Each charge has the spin that a search for lower electronic states found in our DFT code, and keeps it with the hole. Of the charges that stayed at the defect, those given are up to three that HSE06 has lowest as the Fermi level crosses the gap of Si, with the one at its top, and the neutral one of a bare O vacancy. None under −4 was tried, and those over +4 only for some impurities and added protons. The defect's own images are removed by that model too, with static permittivities, and its cell is lined up with the clean stack at the far atoms. The PAW files are H, O and Si_GW. VASP's warning from BRMIX comes once, as a charged cell's run starts from neutral atoms' densities, and is harmless there. Where mixing didn't settle, a run went on by direct minimisation, and any error from FEXCP is that first try's.", "known_errors": "Against measurements, this study's HSE06 values (r²SCAN's at metals) were off on average by 0.32 eV (28.4%) in 55 shifts of atoms at interfaces or defects (with the right sign in 50 of the 51 of 0.3 eV or more), 0.33 eV (12.1%) in 16 shifts between layers (with the right sign in 16 of the 16 of 0.3 eV or more) and 0.42 eV (42% of a typical shift of 1 eV) in 38 lines counted from another element's or from a metal's Fermi level. Our marks are 25% with nine right signs in ten for each of the first two groups, and 0.5 eV for the third. By those, the first misses. Without GeO₂'s values, whose miss led us to change Ge's PAW file, the first group was 0.29 eV (26.6%) off, and the first misses. 49 more measured values have no calculated one. A measured peak's assignment to a bonding is itself often inferred, and some were measured on another shell, as Ga's and Ge's 3d. Of the shifts in the first two groups, O's 12 were 0.50 eV (32.1%) off; Si's 36 were 0.20 eV (10.8%) off. As a test of the frozen core, HSE06's shifts between gas molecules were set against all-electron ΔSCF in PySCF: O 1s was, on average over 15 shifts, 0.02 eV (1%) off; Si 2p was, on average over 5 shifts, 0.26 eV (12%) too large. In r²SCAN, a cell of twice the area moved six shifts in three clean stacks by up to 0.04 eV (4% of a shift of 1 eV), and a 4 × 4 mesh of k-points by up to 0.01. A shift between two layers includes this model's interface dipole. Its error can only be judged from the band offsets, which have the functional's own error too. In our DFT code's HSE06 its barrier for holes from Si into amorphous SiO₂, as a mean over its interfaces, is 0.74 eV (17%) under the median of 4 laboratories' measurements. Over this study's defects the size checks average 0.02, 0.03 and 0.07 eV at charges 0, ±1 and ±2 (about 9, 3 and 6% of the initial-state changes), though far-reaching forms have none. At ±3 and ±4, where few have one, the correction for the defect's images averages 0.4 eV (25%). No higher charge has one, so those are the least sure. ", "conventions": "A shift is positive where the binding energy is higher, and counts from a layer's mean line in the clean stack: O 1s from that of the amorphous SiO₂ and Si 2p from that of the Si. A mean line is that of the layer's regular inner atoms, with their mean initial state and the mean screening of up to three of them. A shift's initial-state part is that of the core's Kohn–Sham level in the ground state, and its final-state part is the rest, which comes from how the hole is screened. Each binding energy is calculated as a difference from the same line in a gas, and put on an absolute scale by the measured O 1s at 539.9 eV in H₂O (as given in Huang, J. Chem. Theory Comput., 20, 7990, 2024) and Si 2p at 107.3 eV in SiH₄ (as given in Ozaki, arXiv:1607.05544, 2016). A shift uses no measured value. The valence edge of Si is its bulk's, at the layer's middle in the clean stack, in each functional's own bands, and a crystal's includes spin–orbit coupling. Its distance from this cell's last filled level is our DFT code's, with r²SCAN's for PBEsol. A measurement from the Fermi level is higher by that level's height over the edge. An IAO charge is an atom's charge in our DFT code's intrinsic atomic orbitals, in HSE06, without the hole. Atoms keep their numbers in the clean stack. A depth counts from the plane that divides two layers, which an interface's own atoms can lie on either side of. Both interfaces are Si(001) under SiO₂. Added atoms follow the last. A change is an atom's binding energy with the defect, less its own in the clean stack. Places in Å count from the defect's centre, with z across the layers.", "mean_lines_of_the_clean_stack": [{"line": "Si 2p", "layer": "Si", "inner_atoms": 90, "of_which_a_hole_counts_in_the_mean": 1, "shift_eV": "the zero", "Si 2p binding energy from the valence edge of Si, eV": {"HSE06": 99.15, "r²SCAN": 99.29, "PBEsol": 99.62}, "standard_deviation_of_their_initial_state_shifts_in_PBEsol_eV": 0.07, "slope_of_the_layer's_initial_state_shifts_along_z_in_PBEsol_eV_per_nm": 0.03, "part of the line that is screening by the other layers, in the continuum model, eV": 0.02}, {"line": "Si 2p", "layer": "amorphous SiO₂", "inner_atoms": 23, "of_which_a_hole_counts_in_the_mean": 3, "shift_eV": {"HSE06": 4.09, "r²SCAN": 4.21, "PBEsol": 3.82}, "Si 2p binding energy from the valence edge of Si, eV": {"HSE06": 103.24, "r²SCAN": 103.5, "PBEsol": 103.43}, "standard_deviation_of_their_initial_state_shifts_in_PBEsol_eV": 0.13, "slope_of_the_layer's_initial_state_shifts_along_z_in_PBEsol_eV_per_nm": 0.11, "part of the line that is screening by the other layers, in the continuum model, eV": -0.22}, {"line": "O 1s", "layer": "amorphous SiO₂", "inner_atoms": 42, "of_which_a_hole_counts_in_the_mean": 3, "shift_eV": "the zero", "O 1s binding energy from the valence edge of Si, eV": {"HSE06": 532.3, "r²SCAN": 532.63, "PBEsol": 532.79}, "standard_deviation_of_their_initial_state_shifts_in_PBEsol_eV": 0.1, "slope_of_the_layer's_initial_state_shifts_along_z_in_PBEsol_eV_per_nm": 0.11, "part of the line that is screening by the other layers, in the continuum model, eV": -0.22}], "the_same_atoms_in_the_clean_stack": [{"atom": "Si138", "place": "3.1 Å into the amorphous SiO₂ from interface 1", "bonds_angstrom": {"H139": 1.46, "O241": 1.616, "O177": 1.62, "O176": 1.642}, "iao_charge": 1.56, "Si 2p shift, eV": {"HSE06": 3.31, "r²SCAN": 3.43, "PBEsol": 3.08}, "parts_of_PBEsol's_shift_eV": {"initial_state": 0.91, "final_state": 2.17}}, {"atom": "O256", "place": "0.3 Å into the amorphous SiO₂ from interface 1", "bonds_angstrom": {"Si166": 1.605, "Si123": 1.627}, "bond_angles_degrees": [136], "iao_charge": -0.91, "O 1s shift, eV": {"HSE06": -0.99, "r²SCAN": -1.01, "PBEsol": -0.99}, "parts_of_PBEsol's_shift_eV": {"initial_state": -0.09, "final_state": -0.9}}], "with_the_defect": [{"charge": "0", "net_spin_moment_mu_B": 0, "Fermi levels at which our DFT code's HSE06 has it lowest of the charges that stayed at the defect, in eV over the valence edge of Si where that layer comes nearest, in a gap of 1.13 eV": [0.0, 1.13], "place": "2.6 Å into the amorphous SiO₂ from interface 1", "new_bonds_angstrom": {"Si138–O259": 1.62, "O259–H260": 0.96}, "atoms_with_a_hole": [{"atom": "O259", "which": "added", "place": "2.7 Å into the amorphous SiO₂ from interface 1", "bonds_angstrom": {"H260": 0.961, "Si138": 1.621}, "bond_angles_degrees": [118], "iao_charge": -0.85, "O 1s shift, eV": {"HSE06": 0.3, "r²SCAN": 0.27, "PBEsol": 0.25}, "parts_of_PBEsol's_shift_eV": {"initial_state": 0.06, "final_state": 0.19}}, {"atom": "Si138", "which": "bonded to the added O", "place": "3.1 Å into the amorphous SiO₂ from interface 1", "bonds_angstrom": {"O241": 1.601, "O177": 1.617, "O259": 1.621, "O176": 1.634}, "iao_charge": 1.83, "Si 2p shift, eV": {"HSE06": 3.84, "r²SCAN": 3.95, "PBEsol": 3.56}, "parts_of_PBEsol's_shift_eV": {"initial_state": 1.32, "final_state": 2.24}, "change_eV": {"HSE06": 0.53, "r²SCAN": 0.52, "PBEsol": 0.48}, "parts_of_PBEsol's_change_eV": {"initial_state": 0.41, "final_state": 0.07}}, {"atom": "O256", "which": "3.1 Å from the defect's centre", "place": "0.3 Å into the amorphous SiO₂ from interface 1", "bonds_angstrom": {"Si166": 1.613, "Si123": 1.639}, "bond_angles_degrees": [134], "iao_charge": -0.92, "O 1s shift, eV": {"HSE06": -0.83, "r²SCAN": -0.85, "PBEsol": -0.83}, "parts_of_PBEsol's_shift_eV": {"initial_state": 0.12, "final_state": -0.95}, "change_eV": {"HSE06": 0.16, "r²SCAN": 0.16, "PBEsol": 0.16}, "parts_of_PBEsol's_change_eV": {"initial_state": 0.21, "final_state": -0.05}}], "near_atoms_angstrom": {"O259": [-0.35, -0.31, 0.12], "H260": [-0.74, 0.02, -0.69], "Si138": [1.09, 0.29, 0.57], "O176": [1.87, 0.93, -0.71], "O177": [0.94, 1.45, 1.69], "H141": [-0.64, -2.17, 0.88], "O241": [1.87, -0.94, 1.24], "O256": [-1.08, 1.77, -2.25], "O182": [-0.08, -0.3, -3.2], "O140": [-0.62, -3.02, 1.35], "O247": [-1.61, 3.06, -0.07], "Si148": [2.2, 2.42, -1.31], "Si166": [-0.8, 3.16, -1.47], "O207": [0.81, 3.29, -1.28], "O183": [0.69, -2.69, -2.38], "Si123": [-0.61, 1.17, -3.7], "Si157": [1.93, 2.22, 2.7], "Si167": [2.86, -1.85, 2.11], "Si122": [0.45, -1.76, -3.71], "O232": [3.24, 3.18, -0.32], "O208": [3.45, 2.15, 2.13]}, "PBEsol's initial-state changes of the near atoms' lines, with no hole, eV": {"Si138 2p": 0.41, "O176 1s": 0.12, "O177 1s": 0.04, "O241 1s": -0.04, "O256 1s": 0.21, "O182 1s": 0.09, "O140 1s": -0.11, "O247 1s": 0.06, "Si148 2p": 0.05, "Si166 2p": 0.08, "O207 1s": 0.05, "O183 1s": -0.09, "Si123 2p": 0.11, "Si157 2p": 0.01, "Si167 2p": -0.08, "Si122 2p": -0.01, "O232 1s": 0.02, "O208 1s": -0.01}}], "agreement_of_the_functionals_on_the_changes": {"margin": 0.1, "all methods": {"on_each_atom's_sign": {"agree": 2, "disagree": 0}, "on_each_pair's_order": {"agree": 1, "disagree": 0}}, "r²SCAN against HSE06": {"on_each_atom's_sign": {"agree": 2, "disagree": 0}, "on_each_pair's_order": {"agree": 1, "disagree": 0}, "mean_difference": -0.005, "mean_absolute_difference_as_percent_of_the_mean_size": 1.4, "mean_absolute_difference_in_changes_between_atoms_as_percent_of_their_mean_size": 2.7}, "PBEsol against HSE06": {"on_each_atom's_sign": {"agree": 2, "disagree": 0}, "on_each_pair's_order": {"agree": 1, "disagree": 0}, "mean_difference": -0.025, "mean_absolute_difference_as_percent_of_the_mean_size": 7.2, "mean_absolute_difference_in_changes_between_atoms_as_percent_of_their_mean_size": 13.5}}, "median minutes for one hole on 32 CPUs, with each functional starting from the last one's orbitals": {"PBEsol": 4.6, "r²SCAN": 5.2, "HSE06": 20.6}, "run_times": ["single points of the ground state in VASP, in PBEsol, then r²SCAN, then HSE06, 2 runs (258 to 259 atoms): 2,171 to 2,183 s each on 32 vCPUs (AMD EPYC, Intel Xeon).", "single points with a core hole in VASP, in PBEsol, then r²SCAN, then HSE06, 12 runs (258 to 259 atoms): 1,377 to 4,500 s each on 32 vCPUs (AMD EPYC, Intel Xeon)."]}